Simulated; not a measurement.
{"formula": "CaFeIrC2", "space_group": "Cm", "property": "Mössbauer parameters", "of": {"nucleus": "193Ir"}, "method": {"name": "r²SCAN", "program": "dft", "known_error": "These runs use the DFT code's usual PAW data, as the ground state did."}, "notes": ["The hyperfine field rests on the calculated magnetic order, leaves out its orbital and dipolar parts, which can be as large, and isn't given as a value. It has hardly been tested at this nucleus, and may be several times off.", "Spin–orbit coupling is left out, which can move the gradients at and beside Ir. In our tests it moved some heavy elements' by next to nothing, and Bi's in Bi₂Se₃ by over half.", "The gradients are those of the magnetic state, whose order, uneven filling of the orbitals or slight distortion can give a site a gradient or an asymmetry that the structure's symmetry forbids.", "The remaining notes are on the crystal's structure and ground state.", "r²SCAN can give a metal moments that are too large, or that the real one lacks, and can choose the wrong order."], "structure": {"cell": {"a": 10.788, "b": 3.521, "c": 3.713, "beta": 107.14}, "sites": [["Ca", "2a", 0, 0, 0], ["Fe", "2a", 0.2337, 0, 0.7317], ["Ir", "2a", 0.7583, 0, 0.2496], ["C", "2a", 0.3446, 0, 0.2301], ["C", "2a", 0.6631, 0, 0.6421]], "relaxed_in": "r²SCAN", "starting_structure": "a guess, made by putting other elements into a structure that a learned potential had relaxed, and scaling its cell"}, "values": {"sites": {"Ir": {"isomer_shift_mm_per_s": 0.67, "quadrupole_splitting_mm_per_s": 3.53, "Vzz_1e21_V_per_m2": 22.1, "asymmetry": 0.46, "Vzz_axis": "at 64° to its shortest bond (to C)", "contact_hyperfine_field_T": null}}}, "ground_state": {"method": "r²SCAN", "program": "dft", "energy_above_hull_meV_per_atom": 395, "magnetic_order": "antiferromagnetic"}, "notes_on_the_results": {"notes": ["The parameters are for atoms at rest. Velocities are for the γ ray of 73 keV. The splitting has the sign of eQVzz, for the ground level's tabulated quadrupole moment Q of +751 mb (Stone, IAEA, INDC(NDS)-0833, 2021).", "At Ir the calculation gives a contact hyperfine field of size 23.8 T.", "By Löwdin's projections in the DFT code, Ir's d orbitals hold 7.71 electrons, and dxy + dx²−y² − (dxz + dyz)/2 − dz² is −0.34, with z along the axis of Vzz. These counts move charge from anions to cations, so they compare only between sites with like neighbours, and to about 0.03 electron. A positive imbalance makes Vzz more positive, but uneven p orbitals, which aren't counted, often outweigh it.", "The isomer shift is against Ir metal, from the density at the nucleus by a straight line that is fitted to the measured shifts of 7 sites. So few sites make the known error itself unsure, and five of them are complex ions, which we calculated in salts of our own choice.", "The remaining notes are on the crystal's structure and ground state.", "The crystal's relaxation began in space group I-4m2 with 5 atoms in the primitive cell, and didn't keep that symmetry."]}, "run_times": {"this_property": ["r²SCAN single point with electric field gradients (10 atoms, 3,240 k-points, spin-polarised): 4.1 min on 16 vCPUs (Intel Xeon).", "r²SCAN single point with electric field gradients on a coarser k-mesh as a check (10 atoms, 1,620 k-points, spin-polarised): 2.3 min on 16 vCPUs (Intel Xeon).", "r²SCAN single point (10 atoms, 800 k-points, spin-polarised): 63 s on 16 vCPUs (AMD EPYC).", "Together these used 2.0 vCPU-hours."]}}